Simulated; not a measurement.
{"formula": "Yb2MgSi2", "space_group": "P4/mbm", "property": "Bader charges", "method": {"name": "r²SCAN, with Bader's analysis of the density", "program": "our DFT code", "known_error": "In our tests on over 100 crystals, our DFT code's and VASP's mean charges of an element differed by 0.01 e in the median, and by about 0.3 e at most, in perchlorates, where our DFT code's match a calculation with all the electrons."}, "notes": ["A Bader charge is not an oxidation state: in a salt it's usually smaller, and in an alloy it also counts how the atoms share the space.", "Our own script averages the atoms' charges, and gives any maximum of the density on a bond between two like atoms of a non-metal or metalloid to those atoms.", "Electrons between the atoms, as in an electride, count as an atom's unless the density has a maximum there.", "The values leave out spin–orbit coupling.", "The remaining notes are on the crystal's structure and ground state.", "r²SCAN binds trivalent Yb too weakly, by about 0.6 eV for each Yb atom beyond its usual error, and divalent YbCl₂ by 0.4, in our tests against measurement. It also puts Yb's filled 4f levels too high, which narrows the gap of a compound of divalent Yb or closes it."], "caution": "The crystal's structure or ground state is in some doubt; see the notes after the results.", "values": {"mean_charges_e": {"Yb": 1.32, "Mg": 1.05, "Si": -1.84}, "mean_basin_volumes_Å3": {"Yb": 17.4, "Mg": 12.3, "Si": 30.7}}, "structure": {"cell": {"a": 7.148, "c": 4.251}, "sites": [["Yb", "4g", 0.1761, 0.6761, 0], ["Mg", "2b", 0, 0, 0.5], ["Si", "4h", 0.383, 0.883, 0.5]], "relaxed_in": "r²SCAN", "starting_structure": "a calculated one from the Materials Project"}, "ground_state": {"method": "r²SCAN", "program": "our DFT code", "energy_above_hull_meV_per_atom": 17, "magnetic_order": "antiferromagnetic"}, "notes_on_the_results": {"notes": ["The remaining notes are on the crystal's structure and ground state.", "DFT often gives a metal weak moments that the real one lacks, so this one's may not be real.", "Spin–orbit coupling takes the ground state's density of states at the Fermi level from 1.47 to 2.13 per eV per atom. So large a change may come from a sharp peak, and is then unreliable.", "Spin–orbit coupling takes the ground state's largest spin moment from 0.32 to 0.21 μB."]}, "run_times": {"this_property": ["Our DFT code, r²SCAN single point with Bader charges (10 atoms, 400 k-points, spin-polarised): 1.9 min on 16 vCPUs (AMD EPYC)."]}}